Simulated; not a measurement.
{"formula": "TaNb2As", "space_group": "I-4", "property": "optical response and colour of a metal", "method": {"name": "r²SCAN", "program": "dft", "known_error": "In our tests on 21 metals, its reflectance near 633 nm missed the measured one by 4 percentage points in the median, but by 19 to 28 in copper, TiN and AuAl₂, and in an earlier test by 38 in VN."}, "notes": ["The spectrum is that of independent particles, without local fields or spin–orbit coupling. The free electrons' damping isn't calculated, but taken as 0.1 eV. The transitions between bands are smeared by 0.1 eV, and their lifetimes, which would smooth peaks and dips, are left out.", "A reflectance is a flat surface's at normal incidence, and the colour is that of its mirror reflection in daylight. They and ε are means over polarisations. The film is free-standing and has that mean ε, and the sunlight is AM1.5G. The sphere is far smaller than the wavelength, and a value for a range is a mean over photon energy.", "The lowest plasmon is taken as the first energy at which ε₁ rises through zero with an ε₂ under 2, or under 5 if that zero is sharp. The strongest peak of energy loss can lie far higher. Over 8 eV ε₁ often grazes zero, so the plasmon can be many eV wide, and another zero could have counted. Its energy hasn't been tested against measurement."], "structure": {"cell": {"a": 10.352, "c": 5.165}, "sites": [["Ta", "8g", 0.191, 0.2166, 0.2444], ["Nb", "8g", 0.0156, 0.6442, 0.987], ["Nb", "8g", 0.0834, 0.0961, 0.763], ["As", "8g", 0.0269, 0.7089, 0.4872]], "relaxed_in": "r²SCAN", "starting_structure": "a calculated one from the Alexandria database"}, "values": {"unscreened_plasma_energy_of_free_electrons_eV": 1.62, "least_unscreened_plasma_energy_over_polarisations_eV": 1.51, "polarisation_of_plasmon_and_onset": "along c", "lowest_plasmon_eV": 21.08, "interband_onset_eV": null, "reflectance_percent": {"450 nm": 54, "550 nm": 55, "633 nm": 56, "650 nm": 57}, "permittivity_at_633_nm": {"ε1": 2.4, "ε2": 26}, "interband_ε2": {"0.5 eV": 88, "0.75 eV": 66, "1 eV": 52, "1.25 eV": 38, "1.5 eV": 35, "2 eV": 25, "3 eV": 18, "5 eV": 12}, "colour_CIELAB": {"L*": 79, "a*": 0, "b*": 1, "C*": 1}, "sunlight_absorbed_by_an_opaque_piece_percent": 40, "daylight_through_a_10_nm_film_percent": 18, "width_of_hyperbolic_range_eV": 0.0, "absorption_of_a_small_sphere_in_water_um2_per_um3": {"400 to 700 nm": 12, "700 to 1350 nm": 3.8}, "mean_interband_ε2_from_800_to_2500_nm": 53}, "ground_state": {"method": "r²SCAN", "program": "dft", "energy_above_hull_meV_per_atom": 21, "magnetic_order": "none"}, "notes_on_the_results": {"notes": ["The free electrons' plasma energy is 1.62 eV (1.5 across c and 1.8 along c). The plasmon is given for light polarised along c, where the crystal conducts best. That polarisation's ε₁ first rises through zero at 1.81 eV, but with an ε₂ of 26 that is too damped to count as a plasmon. The lowest zero that is sharp, or has little loss, is the plasmon at 21.08 eV.", "For light polarised along c, the ε₂ of the transitions between bands is already over 1 at 0.3 eV, the lowest energy that is looked at, so no onset is given. A clear window, in which it stays under 1 just above the plasmon, is looked for only where the plasmon lies under 5 eV.", "At 633 nm, depending on the polarisation, it reflects 57% across c and 55% along c, a contrast of 2 points.", "The absorption of a small sphere of it in water has no strong, clear peak between 0.5 and 5 eV, but rises to 42 μm² per μm³ by 5 eV. The sphere's plasmon needs ε₁ near −3.5 and a small ε₂.", "From 3.41 eV to 5.18 eV, ε₁ is negative for one polarisation and positive for another, and that is the widest of several such stretches. But to count as hyperbolic it has to be larger in size than ε₂ in both, and no such range is 0.05 eV wide. Within that stretch it comes nearest at 3.87 eV, where ε is −1.4 + 14i across c and 1.3 + 13i along c."]}, "run_times": {"this_property": ["r²SCAN single point with independent-particle optics (16 atoms, 320 k-points, 80-point k-mesh for the optics, 251 bands, k·p interpolation between the k-points): 45 s on 16 vCPUs (AMD EPYC)."]}}